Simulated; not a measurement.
{"formula": "LaPdSb", "space_group": "P6_3/mmc", "property": "optical response and colour of a metal", "method": {"name": "r²SCAN+rVV10", "program": "dft", "known_error": "In our tests on 21 metals, its reflectance near 633 nm missed the measured one by 4 percentage points in the median, but by 19 to 28 in copper, TiN and AuAl₂, and in an earlier test by 38 in VN."}, "notes": ["The spectrum is that of independent particles, without local fields or spin–orbit coupling. The free electrons' damping isn't calculated, but taken as 0.1 eV. The transitions between bands are smeared by 0.1 eV, and their lifetimes, which would smooth peaks and dips, are left out.", "A reflectance is a flat surface's at normal incidence, and the colour is that of its mirror reflection in daylight. They and ε are means over polarisations. The film is free-standing and has that mean ε, and the sunlight is AM1.5G. The sphere is far smaller than the wavelength, and a value for a range is a mean over photon energy. The dip is the lowest clear local minimum from 390 to 750 nm, and its place is only rough.", "r²SCAN+rVV10 misplaces the f levels of La, so the transitions from or to them are unreliable."], "caution": "Some of these results are doubtful; see the notes after them.", "structure": {"cell": {"a": 4.612, "c": 8.206}, "sites": [["La", "2a", 0, 0, 0], ["Pd", "2c", "1/3", "2/3", 0.25], ["Sb", "2d", "1/3", "2/3", 0.75]], "relaxed_in": "r²SCAN+rVV10", "starting_structure": "a calculated one from the Materials Project"}, "values": {"unscreened_plasma_energy_of_free_electrons_eV": null, "polarisation_of_plasmon_and_onset": "none, as they are those of the mean ε", "lowest_plasmon_eV": null, "interband_onset_eV": null, "reflectance_percent": {"450 nm": 39, "550 nm": 43, "633 nm": 51, "650 nm": 52}, "permittivity_at_633_nm": {"ε1": 2.3, "ε2": 19}, "dip_in_reflectance": {"wavelength_nm": 500, "reflectance_percent": 37}, "interband_ε2": {"0.5 eV": 1.3, "0.75 eV": 1.2, "1 eV": 1.7, "1.25 eV": 25, "1.5 eV": 30, "2 eV": 18, "3 eV": 14, "5 eV": 8.7}, "colour_CIELAB": {"L*": 72, "a*": 7, "b*": 5, "C*": 8}, "sunlight_absorbed_by_an_opaque_piece_percent": 52, "daylight_through_a_10_nm_film_percent": 32, "width_of_hyperbolic_range_eV": 0.0, "absorption_of_a_small_sphere_in_water_um2_per_um3": {"400 to 700 nm": 14, "700 to 1350 nm": 2.6}, "mean_interband_ε2_from_800_to_2500_nm": 12}, "ground_state": {"method": "r²SCAN+rVV10", "program": "dft", "energy_above_hull_meV_per_atom": 0, "magnetic_order": "none"}, "notes_on_the_results": {"notes": ["In this method it is a semimetal, whose few free carriers depend on how the Fermi level is smeared. Their plasma energy comes out about 1.2 eV (1.4 across c and 0.7 along c), which is too rough to count as a value, and the plasmon gets none either.", "Up to 8 eV, the mean ε₂ of the transitions between bands has local peaks of 37 at 1.4 eV and 15 at 3.1 eV. It is already over 1 at 0.3 eV, the lowest energy that is looked at, so no onset is given.", "At 633 nm, depending on the polarisation, it reflects 52% across c and 48% along c, a contrast of 4 points.", "Between 0.5 and 5 eV, a small sphere of it in water absorbs with its most prominent peak at 2.36 eV, where its cross-section for each volume is 17 μm² per μm³ and ε is 2.4 + 8.9i for the polarisation that absorbs most. By 5 eV that cross-section has risen further, to 50. The sphere's plasmon needs ε₁ near −3.5 and a small ε₂.", "From 5.52 eV to 6.50 eV, ε₁ is negative for one polarisation and positive for another, and that is the widest of several such stretches. But to count as hyperbolic it has to be larger in size than ε₂ in both, and no such range is 0.05 eV wide. Within that stretch it comes nearest at 6.36 eV, where ε is −1.9 + 6.3i across c and 1.1 + 5.9i along c."]}, "run_times": {"this_property": ["r²SCAN+rVV10 single point with independent-particle optics (6 atoms, 600 k-points, 77 empty bands): 17 min on 4 vCPUs (AMD EPYC)."]}}